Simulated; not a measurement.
{"formula": "CrRu6Ir2", "space_group": "C2/m", "property": "electric field gradients and quadrupole couplings", "method": {"name": "r²SCAN", "program": "dft", "known_error": "These runs use the DFT code's usual PAW data, as the ground state did."}, "notes": ["The gradients are for atoms at rest. Vzz is the tensor's principal value of largest size. A coupling is the size of eQVzz/h, for the isotope's tabulated quadrupole moment Q (Stone, IAEA, INDC(NDS)-0833, 2021). A site's number counts its element's sites in the structure's order.", "Spin–orbit coupling is left out, which can move the gradients at and beside Ir. In our tests it moved some heavy elements' by next to nothing, and Bi's in Bi₂Se₃ by over half.", "The gradients are those of the magnetic state, whose order, uneven filling of the orbitals or slight distortion can give a site a gradient or an asymmetry that the structure's symmetry forbids. Where it makes a site's atoms differ, the largest is given. An NQR line leaves out the hyperfine field of that order, which would split it.", "The remaining notes are on the crystal's structure and ground state.", "r²SCAN puts the magnetic metals Cr, Fe and Co too low in energy beside many of their compounds, so one that has been made can seem unstable, most of all where that element is among its competing phases.", "r²SCAN can give a metal moments that are too large, or that the real one lacks, and can choose the wrong order."], "caution": "Some of these results are doubtful; see the notes after them.", "structure": {"cell": {"a": 14.081, "b": 2.702, "c": 6.632, "beta": 103.51}, "sites": [["Cr", "2a", 0, 0, 0], ["Ru", "4i", 0.0739, 0, 0.6669], ["Ru", "4i", 0.2598, 0, 0.3355], ["Ru", "4i", 0.3293, 0, -0.0014], ["Ir", "4i", 0.4083, 0, 0.6672]], "relaxed_in": "r²SCAN", "starting_structure": "a calculated one from the Alexandria database"}, "values": {"sites": {"Cr": {"Vzz_1e21_V_per_m2": -1.48, "asymmetry": 0.53, "isotope": "53Cr", "quadrupole_coupling_size_MHz": 5.38, "highest_NQR_line_MHz": 2.82}, "Ru1": {"Vzz_1e21_V_per_m2": 0.99, "asymmetry": 0.79, "isotope": "101Ru", "quadrupole_coupling_size_MHz": 11.0, "highest_NQR_line_MHz": 3.01}, "Ru2": {"Vzz_1e21_V_per_m2": -1.09, "asymmetry": 0.82, "isotope": "101Ru", "quadrupole_coupling_size_MHz": 12.2, "highest_NQR_line_MHz": 3.31}, "Ru3": {"Vzz_1e21_V_per_m2": -1.05, "asymmetry": 0.69, "isotope": "101Ru", "quadrupole_coupling_size_MHz": 11.7, "highest_NQR_line_MHz": 3.26}, "Ir": {"Vzz_1e21_V_per_m2": -3.44, "asymmetry": 0.86, "Vzz_axis": "at 27° to its shortest bond (to Cr)", "isotope": "191Ir", "quadrupole_coupling_size_MHz": 67.9, "highest_NQR_line_MHz": 37.9}}}, "ground_state": {"method": "r²SCAN", "program": "dft", "energy_above_hull_meV_per_atom": 62, "magnetic_order": "antiferromagnetic"}, "notes_on_the_results": {"notes": ["At Ir, a coarser mesh of k-points changes the gradient by 7%.", "By Löwdin's projections in the DFT code, Ir's d orbitals hold 7.83 electrons, and dxy + dx²−y² − (dxz + dyz)/2 − dz² is −0.05, with z along the axis of Vzz. These counts move charge from anions to cations, so they compare only between sites with like neighbours, and to about 0.03 electron. A positive imbalance makes Vzz more positive, but uneven p orbitals, which aren't counted, often outweigh it.", "The gradient at Ir is less sure than the known error says.", "At Cr, Ru1, Ru2 and Ru3, a coarser mesh of k-points may change the gradient by up to a quarter, or by 0.04 × 10²¹ V/m² where it is small.", "Where the asymmetry is near 1, Vzz's sign and axis say little."]}, "run_times": {"this_property": ["r²SCAN single point with electric field gradients (18 atoms, 832 k-points, spin-polarised): 5.2 min on 60 vCPUs (Intel Xeon).", "r²SCAN single point with electric field gradients on a coarser k-mesh as a check (18 atoms, 378 k-points, spin-polarised): 3.5 min on 16 vCPUs (Intel Xeon).", "r²SCAN single point (18 atoms, 378 k-points, spin-polarised): 2.9 min on 16 vCPUs (Intel Xeon).", "Together these used 6.9 vCPU-hours."]}}